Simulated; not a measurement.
{"formula": "CsAg2Sc3Se6", "space_group": "C2/m", "property": "Bader charges", "method": {"name": "r²SCAN+rVV10, with Bader's analysis of the density", "program": "our DFT code", "known_error": "In our tests on over 100 crystals, our DFT code's and VASP's mean charges of an element differed by 0.01 e in the median, and by about 0.3 e at most, in perchlorates, where our DFT code's match a calculation with all the electrons."}, "notes": ["Sites are numbered by element in the order of the structure's list, and are given only where an element's atoms differ by 0.05 e or more.", "A Bader charge is not an oxidation state: in a salt it's usually smaller, and in an alloy it also counts how the atoms share the space.", "Our own script averages the atoms' charges, and gives any maximum of the density on a bond between two like atoms of a non-metal or metalloid to those atoms.", "The remaining notes are on the crystal's structure and ground state.", "r²SCAN+rVV10 puts Cu's and Ag's filled d levels too high, so such a compound's gap is typically 0.6 to 1.1 eV too narrow, and can close."], "structure": {"cell": {"a": 16.432, "b": 3.926, "c": 10.2, "beta": 110.6}, "sites": [["Cs", "2a", 0, 0, 0], ["Ag", "4i", 0.3033, 0, 0.0821], ["Sc", "2c", 0, 0, 0.5], ["Sc", "4i", 0.285, 0, 0.3627], ["Se", "4i", 0.1479, 0, 0.448], ["Se", "4i", 0.2973, 0, 0.8253], ["Se", "4i", 0.4378, 0, 0.3092]], "relaxed_in": "r²SCAN+rVV10", "starting_structure": "a calculated one, made by putting other elements into a structure from the Materials Project or the Crystallography Open Database and relaxing it with the learned potential PET-OMat"}, "values": {"mean_charges_e": {"Cs": 0.83, "Ag": 0.22, "Sc": 1.8, "Se": -1.11}, "charges_of_unlike_sites_e": {"Se1": -1.23, "Se2": -0.98, "Se3": -1.12}, "mean_basin_volumes_Å3": {"Cs": 38.8, "Ag": 20.8, "Sc": 10.6, "Se": 32.6}}, "ground_state": {"method": "r²SCAN+rVV10", "program": "our DFT code", "energy_above_hull_meV_per_atom": 21, "magnetic_order": "none"}, "run_times": {"this_property": ["Our DFT code, r²SCAN+rVV10 single point with Bader charges (12 atoms, 120 k-points): 19 s on 16 vCPUs (Intel Xeon)."]}}